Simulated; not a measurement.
{"series": "chd* → cyclo[CH2CHCHCHCHCH]* + H* (chd is 1,3-cyclohexadiene, C6H8) on Rh(111)", "what_changes": "the layer that covers the face", "about": "These values are gathered from the members' own records, and the series may have further members that aren't given here. A pair of members is compared in the methods that have both. The methods disagree on it if two put it in opposite orders, each by more than any stated margin, and it's otherwise too close to tell if one is within that margin. Signs are counted likewise. A percentage is null where the mean size is within the margin. Agreement between methods doesn't show that they're right.", "quantities": [{"quantity": "the top above the free molecule, in eV", "methods_and_checks": ["Plane-wave PAW DFT. rev-vdW-DF2 made the structures and vibrations, from starts that learned potentials proposed, and r²SCAN+rVV10, optB88-vdW and RPBE are single points on those structures. optB88-vdW is close kin to rev-vdW-DF2, so their agreement shows little. RPBE has no dispersion, so it binds large fragments too weakly, to the slab and to each other. A star marks what is adsorbed. Energies are electronic, with no zero-point energy unless they say so. PET-MAD ran with D3 dispersion. A covered cell keeps its whole layer, and no barrier to getting through that is counted. Against 15 barriers of small molecules on Ru, Rh, Ir and NiAl, derived from measurements (three are those of functionals that match molecular beams, one of them RPBE), the mean absolute error was 0.41 eV (46% of the mean size) in rev-vdW-DF2, 0.50 (55%) in r²SCAN+rVV10, 0.35 (39%) in optB88-vdW and 0.16 (18%) in RPBE. On average rev-vdW-DF2 put the 7 from the gas 0.56 eV (77%) too low, the 5 splittings on the surface 0.29 eV (31%) too low and the 3 recombinations 0.28 eV (22%) too high. In rev-vdW-DF2, 29 differences between them of over 0.2 eV (0.87 on average) were 58% off, and 86% had the right sign. So rev-vdW-DF2 missed our pass mark (0.2 eV and 25%, with differences under 50% off and 85% right in sign). RPBE met it. Trends between faces are barely tested. No measured case had a halogen, a precursor or a large ligand, or was on Mo or a silicide. That check is of clean faces. Among spectators only two values were checked, water's binding among O on Ru and CO's barrier to burning among O on Rh (with 0.44 of a layer, against the measured 0.5), and the mean absolute error was 0.18 eV (20% of the mean size) in rev-vdW-DF2, 0.33 (37%) in r²SCAN+rVV10, 0.18 (21%) in optB88-vdW and 0.27 (30%) in RPBE. These are too few for a pass."], "members": [{"member": "none", "note": "The saddle's mode hardly changes the reacting C–H distance, so it's mainly another motion, such as a turn, a slide or an approach to the slab.", "rev-vdW-DF2": -2.11, "r²SCAN+rVV10": -2.53, "optB88-vdW": -1.98, "RPBE": -0.39}, {"member": "hfac*, 2 in the cell, or 1.3 a nm² (hfac is hexafluoroacetylacetonate, C5HO2F6)", "note": "Its own record lists doubts.", "rev-vdW-DF2": -2.38, "r²SCAN+rVV10": -2.81, "optB88-vdW": -2.27, "RPBE": -0.44}, {"member": "(Cp)*, 3 in the cell, or 1.9 a nm² (Cp is cyclopentadienyl, C5H5)", "note": "Its own record lists doubts.", "rev-vdW-DF2": -1.81, "r²SCAN+rVV10": -2.23, "optB88-vdW": -1.66, "RPBE": 0.32}, {"member": "(EtCp)*, 3 in the cell, or 1.9 a nm² (EtCp is ethylcyclopentadienyl, C7H9)", "note": "Its own record lists doubts.", "rev-vdW-DF2": -1.7, "r²SCAN+rVV10": -2.06, "optB88-vdW": -1.57, "RPBE": 0.23}, {"member": "(MeCp)*, 3 in the cell, or 1.9 a nm² (MeCp is methylcyclopentadienyl, C6H7)", "note": "The saddle's mode hardly changes the reacting C–H distance, so it's mainly another motion, such as a turn, a slide or an approach to the slab. Its own record lists doubts.", "rev-vdW-DF2": -1.77, "r²SCAN+rVV10": -2.15, "optB88-vdW": -1.7, "RPBE": 0.34}, {"member": "acac*, 3 in the cell, or 1.9 a nm² (acac is acetylacetonate, C5H7O2)", "note": "Its own record lists doubts.", "rev-vdW-DF2": -1.89, "r²SCAN+rVV10": -2.3, "optB88-vdW": -1.68, "RPBE": 0.44}, {"member": "Me-amd*, 4 in the cell, or 2.5 a nm² (Me-amd is N,N'-dimethylacetamidinate, C4H9N2)", "note": "Its own record lists doubts.", "rev-vdW-DF2": -1.39, "r²SCAN+rVV10": -1.96, "optB88-vdW": -1.22, "RPBE": 1.7}, {"member": "CH2CHCH2*, 3 in the cell, or 3.0 a nm²", "note": "Its own record lists doubts. ", "rev-vdW-DF2": -0.96, "r²SCAN+rVV10": -1.32, "optB88-vdW": -0.69, "RPBE": 1.9}, {"member": "PF3*, 3 in the cell, or 3.0 a nm²", "note": "The saddle's mode hardly changes the reacting C–H distance, so it's mainly another motion, such as a turn, a slide or an approach to the slab. Its own record lists doubts.", "rev-vdW-DF2": -1.95, "r²SCAN+rVV10": -2.37, "optB88-vdW": -1.87, "RPBE": 0.34}, {"member": "Cl*, 6 in the cell, or 6.0 a nm²", "note": "Its own record lists doubts. ", "rev-vdW-DF2": -0.97, "r²SCAN+rVV10": -1.32, "optB88-vdW": -0.87, "RPBE": 1.31}, {"member": "CO*, 8 in the cell, or 7.9 a nm²", "note": "Its own record lists doubts.", "rev-vdW-DF2": -1.53, "r²SCAN+rVV10": -2.09, "optB88-vdW": -1.4, "RPBE": 1.31}, {"member": "F*, 10 in the cell, or 9.9 a nm²", "note": "Its own record lists doubts.", "rev-vdW-DF2": -2.53, "r²SCAN+rVV10": -2.8, "optB88-vdW": -2.4, "RPBE": -0.25}, {"member": "H*, 12 in the cell, or 11.9 a nm²", "note": "Its own record lists doubts.", "rev-vdW-DF2": -1.44, "r²SCAN+rVV10": -1.88, "optB88-vdW": -1.27, "RPBE": 0.43}], "agreement": {"margin": 0.05, "all methods but RPBE": {"on_each_member's_sign": {"agree": 13, "disagree": 0}, "on_each_pair's_order": {"agree": 71, "disagree": 0, "too_close_to_tell": 7}}, "all methods": {"on_each_member's_sign": {"agree": 3, "disagree": 10}, "on_each_pair's_order": {"agree": 59, "disagree": 11, "too_close_to_tell": 8}}, "r²SCAN+rVV10 against rev-vdW-DF2": {"on_each_member's_sign": {"agree": 13, "disagree": 0}, "on_each_pair's_order": {"agree": 73, "disagree": 0, "too_close_to_tell": 5}, "mean_difference": -0.415, "mean_absolute_difference_as_percent_of_the_mean_size": 24.0, "mean_absolute_difference_in_changes_between_members_as_percent_of_their_mean_size": 16.0}, "optB88-vdW against rev-vdW-DF2": {"on_each_member's_sign": {"agree": 13, "disagree": 0}, "on_each_pair's_order": {"agree": 73, "disagree": 0, "too_close_to_tell": 5}, "mean_difference": 0.142, "mean_absolute_difference_as_percent_of_the_mean_size": 8.2, "mean_absolute_difference_in_changes_between_members_as_percent_of_their_mean_size": 10.8}, "RPBE against rev-vdW-DF2": {"on_each_member's_sign": {"agree": 3, "disagree": 10}, "on_each_pair's_order": {"agree": 60, "disagree": 10, "too_close_to_tell": 8}, "mean_difference": 2.28, "mean_absolute_difference_as_percent_of_the_mean_size": 132.3, "mean_absolute_difference_in_changes_between_members_as_percent_of_their_mean_size": 85.2}}}]}